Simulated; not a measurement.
{"formula": "HfCu2Zn", "space_group": "P6_3/mmc", "property": "Bader charges", "method": {"name": "r²SCAN, with Bader's analysis of the density", "program": "our DFT code", "known_error": "In our tests on over 100 crystals, our DFT code's and VASP's mean charges of an element differed by 0.01 e in the median, and by about 0.3 e at most, in perchlorates, where our DFT code's match a calculation with all the electrons."}, "notes": ["A Bader charge is not an oxidation state: in a salt it's usually smaller, and in an alloy it also counts how the atoms share the space.", "Our own script averages the atoms' charges, and gives any maximum of the density on a bond between two like atoms of a non-metal or metalloid to those atoms.", "Electrons between the atoms, as in an electride, count as an atom's unless the density has a maximum there.", "The values leave out spin–orbit coupling."], "values": {"mean_charges_e": {"Hf": 1.64, "Cu": -0.77, "Zn": -0.09}, "mean_basin_volumes_Å3": {"Hf": 14.3, "Cu": 15.1, "Zn": 14.6}}, "structure": {"cell": {"a": 4.165, "c": 7.862}, "sites": [["Hf", "2c", "1/3", "2/3", 0.25], ["Cu", "4f", "1/3", "2/3", 0.5878], ["Zn", "2a", 0, 0, 0]], "relaxed_in": "r²SCAN", "starting_structure": "a calculated one from the Open Quantum Materials Database"}, "ground_state": {"method": "r²SCAN", "program": "our DFT code", "energy_above_hull_meV_per_atom": 9, "magnetic_order": "none"}, "notes_on_the_results": {"notes": ["The remaining notes are on the crystal's structure and ground state.", "The crystal lies 9 meV per atom above another structure of this formula, one from the Materials Project in space group Fm-3m."]}, "run_times": {"this_property": ["Our DFT code, r²SCAN single point with Bader charges (8 atoms, 1,008 k-points): 22 s on 4 vCPUs (Intel Xeon)."]}}